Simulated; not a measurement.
{"formula": "YCuO3", "space_group": "Pnma", "property": "lattice thermal conductivity", "of": {"temperature_K": 300}, "method": {"name": "the phonons' Boltzmann equation with three-phonon, four-phonon and isotope scattering, and wave-like tunnelling between branches, on forces from r²SCAN", "program": "The DFT code, phono3py 4.13 and FourPhonon 1.3, with our own scripts for the force constants", "known_error": "In our test of r²SCAN near 300 K on 44 crystals that are bonded in three dimensions, it lay typically 13% above single crystals' measured values and 50% above polycrystals', and one in ten was off by a factor of 2."}, "notes": ["The crystal is taken as perfectly ordered, and any mixing of its elements on one kind of site, as in a solid solution, would usually lower the conductivity, and greatly if their masses differ widely.", "The conductivity is a mean over directions, for the perfect lattice as it is at 0 K, whether or not that survives to this temperature.", "The force constants were fitted to the forces in 70 randomly displaced supercells, with Born charges found by perturbation theory with r²SCAN.", "The strongest bonds set the cubic forces' share, which says little of a loosely held atom.", "The carriers' medians are weighted by the heat that each mode carries, and that of the free path needn't be the product of the other two. These medians follow whichever modes still carry the heat, so more scattering can raise them.", "The carriers' speed along a direction is only its part that way, and the figures that name no direction are of the mean.", "Branches are counted from the lowest at each wavevector.", "The phonons' mesh has 441 wavevectors, and a listed mode's share of the heat is that of all its equivalent wavevectors together. The modes nearest Γ also stand for the longer waves that the mesh misses, so their shares, and those of the lowest frequencies, depend on the mesh.", "Tunnelling between branches is in the conductivity, and is left out of the shares of the heat and of the medians.", "An element's sites are numbered in the order in which the structure lists them.", "Wavevectors q are in the reciprocal axes of the conventional cell."], "caution": "The crystal's structure or ground state is in some doubt; see the notes after the results.", "structure": {"cell": {"a": 6.22, "b": 6.959, "c": 5.199}, "sites": [["Y", "4c", 0.1039, 0.25, 0.4757], ["Cu", "4a", 0, 0, 0], ["O", "4c", 0.4555, 0.25, 0.6192], ["O", "8d", 0.155, 0.5495, 0.7074]], "relaxed_in": "r²SCAN", "starting_structure": "a calculated one from the Materials Project"}, "values": {"conductivity_W_per_m_K": 9.4, "conductivity_by_axis_W_per_m_K": {"a": 6.1, "b": 14, "c": 8.6}, "isotopically_pure_conductivity_W_per_m_K": 9.5, "conductivity_in_100_nm_grains_W_per_m_K": 6.4, "conductivity_by_axis_within_one_100_nm_grain_W_per_m_K": {"a": 3.9, "b": 9.6, "c": 5.8}, "frequency_below_which_heat_is_carried_in_100_nm_grains_cm-1": {"50%": 104, "90%": 273}, "percent_of_heat_by_the_lowest_three_branches_in_100_nm_grains": 49, "lattice_thermal_diffusivity_mm2_per_s": 3.3, "isochoric_heat_capacity_MJ_per_m3_K": 2.87, "heat_carriers": {"median_free_path_nm": 30, "median_speed_km_per_s": 3.1, "median_lifetime_ps": 8.9, "percent_of_heat_capacity_that_carries_half_the_heat": 1.3}, "heat_carriers_along_the_best_direction": {"median_speed_km_per_s": 2.8, "median_lifetime_ps": 7.0, "percent_of_heat_capacity_that_carries_half_the_heat": 0.93}, "heat_carriers_along_the_worst_direction": {"median_speed_km_per_s": 2.2, "median_lifetime_ps": 13, "percent_of_heat_capacity_that_carries_half_the_heat": 0.38}, "frequency_below_which_heat_is_carried_cm-1": {"50%": 80, "90%": 207}, "percent_of_heat_by_frequency_cm-1": {"0 to 50": 27, "50 to 100": 35, "100 to 150": 19, "150 to 200": 9, "200 to 250": 3, "250 to 300": 2, "300 to 350": 1, "over 350": 5}, "percent_of_heat_by_branch": {"1": 20, "2": 22, "3": 22, "4": 5, "5": 4, "6": 3, "7 to 60": 25}, "modes_that_carry_the_most_heat": [{"branch": 3, "at": "q = (0, 1/7, 0)", "equivalent_wavevectors": 2, "frequency_cm-1": 50, "speed_km_per_s": 7.2, "lifetime_ps": 40, "percent_of_heat": 3.3}, {"branch": 3, "at": "q = (1/7, 1/7, 0)", "equivalent_wavevectors": 4, "frequency_cm-1": 68, "speed_km_per_s": 6.6, "lifetime_ps": 20, "percent_of_heat": 2.6}, {"branch": 3, "at": "q = (0, 0, 1/9)", "equivalent_wavevectors": 2, "frequency_cm-1": 43, "speed_km_per_s": 5.9, "lifetime_ps": 43, "percent_of_heat": 2.5}, {"branch": 3, "at": "q = (0, 1/7, 1/9)", "equivalent_wavevectors": 4, "frequency_cm-1": 67, "speed_km_per_s": 6.7, "lifetime_ps": 19, "percent_of_heat": 2.4}, {"branch": 3, "at": "q = (1/7, 0, 0)", "equivalent_wavevectors": 2, "frequency_cm-1": 39, "speed_km_per_s": 5.1, "lifetime_ps": 46, "percent_of_heat": 2.2}, {"branch": 3, "at": "q = (1/7, 1/7, 1/9)", "equivalent_wavevectors": 8, "frequency_cm-1": 80, "speed_km_per_s": 6.3, "lifetime_ps": 10, "percent_of_heat": 2.1}, {"branch": 1, "at": "q = (1/7, 0, 1/9)", "equivalent_wavevectors": 4, "frequency_cm-1": 31, "speed_km_per_s": 3.0, "lifetime_ps": 70, "percent_of_heat": 1.8}, {"branch": 2, "at": "q = (1/7, 1/7, 1/9)", "equivalent_wavevectors": 8, "frequency_cm-1": 44, "speed_km_per_s": 3.4, "lifetime_ps": 29, "percent_of_heat": 1.7}], "heat_capacity_weighted_anharmonic_linewidth_percent_of_frequency": 1.3, "cubic_forces_at_classical_thermal_displacements_percent_of_harmonic": 16, "four_phonon_percent_of_heat_carrying_phonons_scattering": 4, "tunnelling_percent_of_conductivity": 4}, "ground_state": {"method": "r²SCAN", "program": "dft", "energy_above_hull_meV_per_atom": 31, "magnetic_order": "none"}, "notes_on_the_results": {"notes": ["The conductivity would be 4% higher without four-phonon scattering, and unchanged in the relaxation-time approximation.", "Our own correction for the longest sound waves, which phono3py's mesh samples poorly, gives 12% of the conductivity.", "The grains' walls are taken to scatter every phonon. The conductivity in grains includes 0.37 W/(m K) of tunnelling, which was calculated again with the walls' scattering added to the modes' widths. The values by axis within one grain include tunnelling.", "Tunnelling isn't calculated again for the mean values without four-phonon scattering and with one isotope of each element, but is held at 0.37 W/(m K).", "By the fitted force constants, the lowest optical mode at Γ is 94 cm⁻¹, with 51% of its kinetic energy on Y and 42% on Cu; and the lowest mode of the waves that double the cell, at q = (1/2, 0, 0), is 74 cm⁻¹, moving the atoms mostly along c, with 44% of its kinetic energy on Y, 38% on Cu and 18% on O (10% on O2). A mode can be low because its atoms are heavy, so these shares needn't show which atom is held most loosely.", "A separate calculation of its harmonic spectrum, by frozen waves, found no imaginary mode at its own wavevectors.", "The remaining notes are on the crystal's structure and ground state.", "Another structure of this formula, one from Alexandria in space group Pbcm, lies 23 meV per atom below the crystal.", "In r²SCAN, a gap as narrow as this crystal's is often half the real one, or less."]}, "run_times": {"this_property": ["Drawing of randomly displaced supercells: 2 s on 4 vCPUs (AMD EPYC).", "r²SCAN single point, 74 runs: from 14 s (60 atoms, 30 k-points) to 1.8 min (100 atoms, 48 k-points) on 16 vCPUs, summing to 51 min.", "r²SCAN DFPT permittivity and Born charges with their ground state (20 atoms, 180 k-points, further k-points of its own for the field's response): 47 s on 16 vCPUs (AMD EPYC).", "phono3py and FourPhonon, phonon Boltzmann transport with three-phonon scattering and randomly sampled four-phonon processes, after a fit of force constants to given forces (20 atoms, 441 three-phonon q-points): 4.5 min on 16 vCPUs (Intel Xeon).", "Together these used 15 vCPU-hours."]}}